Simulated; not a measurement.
{"formula": "Nb3Mn7FeIn", "space_group": "P3m1", "property": "magnetic ground state among collinear orders", "method": {"name": "r²SCAN", "program": "dft", "known_error": "On metals of V to Ni other than oxides and halides in our tests, it told rightly whether a magnet has a net moment or is an antiferromagnet in 82 of 96, made strong magnets' net moments 14% too large on average, and gave moments to 13 of 22 that have no magnetic order. Its competing phases and elements may have used any of our builds. Put on one zero, their energies agreed within 0.13 meV per atom in nine of ten, but about one magnetic run in fifty ended in another state."}, "notes": ["The moments are spins alone, and a site's is that within a sphere whose radius is about 0.4 of its atom's shortest bond.", "A label such as Nb1 counts that element's sites, in the structure's order.", "r²SCAN puts the magnetic metals Cr, Fe and Co too low in energy beside many of their compounds, so one that has been made can seem unstable, most of all where that element is among its competing phases.", "Plain r²SCAN's moments in the antiferromagnetic metals that we tested were about right where the measured ones are large, but 1 to 2 μB too high where those are about 2 μB or less. Plain r²SCAN also gives moments, small or large, to many metals that have no magnetic order.", "r²SCAN's large moments on Mn made several metals' volumes over 5% too large in our tests."], "caution": "Some of these results are doubtful; see the notes after them.", "structure": {"cell": {"a": 4.98, "c": 8.062}, "sites": [["Nb", "1a", 0, 0, 0], ["Nb", "1a", 0, 0, 0.3539], ["Nb", "1b", "1/3", "2/3", 0.4915], ["Mn", "1c", "2/3", "1/3", 0.9179], ["Mn", "3d", 0.4981, 0.5019, 0.1831], ["Mn", "3d", 0.8373, 0.1627, 0.6629], ["Fe", "1c", "2/3", "1/3", 0.4233], ["In", "1b", "1/3", "2/3", 0.8651]], "relaxed_in": "r²SCAN", "starting_structure": "a calculated one, made by putting other elements into a structure from the Materials Project or the Crystallography Open Database and relaxing it with the learned potential PET-OMat"}, "values": {"magnetic_order": "antiferromagnetic", "kind_of_order_is_decided_in_this_method": true, "net_moment_μB_per_formula_unit": 0.0, "site_moments_μB": {"Nb1": [0.14, -0.14], "Nb2": [0.32, -0.32], "Nb3": [0.32, -0.32], "Mn1": [3.0, -3.0], "Mn2": [2.7, -2.7], "Mn3": [2.9, -2.9, 2.81, -2.81], "Fe": [1.5, -1.5]}, "list_of_orders": [{"order": "the ground state's order (spins opposed in none of the Fe–Mn2 pairs at 2.40 Å, none of the Mn1–Mn2 pairs at 2.50 Å, 2/3 of the Mn3–Mn3 pairs at 2.50 Å, all of the Mn1–Mn3 pairs at 2.52 Å and none of the Mn3–Mn3 pairs at 2.53 Å)", "energy_meV_per_magnetic_atom": -55}, {"order": "spins opposed in none of the Fe–Mn2 pairs at 2.40 Å, none of the Mn1–Mn2 pairs at 2.50 Å, none of the Mn3–Mn3 pairs at 2.50 Å, all of the Mn1–Mn3 pairs at 2.52 Å and none of the Mn3–Mn3 pairs at 2.53 Å (0.6 μB on Nb)", "energy_meV_per_magnetic_atom": -6.6}, {"order": "spins opposed in 1/3 of the Fe–Mn2 pairs at 2.40 Å, 2/3 of the Mn1–Mn2 pairs at 2.50 Å, none of the Mn3–Mn3 pairs at 2.50 Å, all of the Mn1–Mn3 pairs at 2.52 Å and none of the Mn3–Mn3 pairs at 2.53 Å", "energy_meV_per_magnetic_atom": -3.0}, {"order": "spins opposed in none of the Fe–Mn2 pairs at 2.40 Å, all of the Mn1–Mn2 pairs at 2.50 Å, none of the Mn3–Mn3 pairs at 2.50 Å, all of the Mn1–Mn3 pairs at 2.52 Å and none of the Mn3–Mn3 pairs at 2.53 Å (0.6 μB on Nb)", "energy_meV_per_magnetic_atom": 0}, {"order": "spins opposed in all of the Fe–Mn2 pairs at 2.40 Å, all of the Mn1–Mn2 pairs at 2.50 Å, none of the Mn3–Mn3 pairs at 2.50 Å, all of the Mn1–Mn3 pairs at 2.52 Å and none of the Mn3–Mn3 pairs at 2.53 Å (0.6 μB on Nb and 2.1 μB on Fe)", "energy_meV_per_magnetic_atom": 19.9}]}, "ground_state": {"method": "r²SCAN", "program": "dft", "energy_above_hull_meV_per_atom": 51}, "notes_on_the_results": {"notes": ["By their coarse meshes of k-points, the list's energies can be several meV off.", "Spins are opposed in 2/3 of the Mn3–Mn3 pairs at 2.43 Å and in 2/3 of the Mn2–Mn2 pairs at 2.46 Å.", "This is the lowest state found from 57 collinear starts. The list's distances and energies, per Mn or Fe atom, are from rougher runs with fewer k-points, on the structure relaxed from parallel spins. With the two compared states relaxed and with the full k-points, this state lies 81 meV per Mn or Fe atom below the state that parallel spins led to. Some spins of a parallel start turned over by themselves, so there is no relaxed parallel state to compare with. The list leaves out further states, from +1.5 up.", "By our own fit to the orders' energies, the couplings compete. So a non-collinear order, which this search leaves out, may be lower.", "In its magnetic order, a distortion strains the crystal by up to 0.9% and shifts atoms by up to 0.04 Å, which is averaged out in the structure that is given."]}}